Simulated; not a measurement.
{"formula": "CoIr3", "space_group": "Pmm2", "property": "plasma frequency and Fermi velocity", "method": {"name": "r²SCAN", "program": "The DFT code and BoltzTraP2 26.3.1", "known_error": "In our tests on 28 metals, its plasma frequencies missed the measured ones by 13% in the median and were mostly too high, most of all in the magnets Fe and FeSn, at 1.7 and 2.6 times the measured."}, "notes": ["BoltzTraP2 interpolated the bands from 594 irreducible k-points. The sums over the Fermi surface are at 300 K, without spin–orbit coupling. The plasma frequency is Drude's, unscreened. All electrons are taken to have one mean free path λ, which isn't calculated. Correlations that make electrons heavier are left out.", "These are the figures of the magnetic order that is given, and can change much with that order.", "The remaining notes are on the crystal's structure and ground state.", "r²SCAN puts the magnetic metals Cr, Fe and Co too low in energy beside many of their compounds, so one that has been made can seem unstable, most of all where that element is among its competing phases.", "r²SCAN can give a metal moments that are too large, or that the real one lacks, and can choose the wrong order."], "caution": "The crystal's structure or ground state is in some doubt; see the notes after the results.", "structure": {"cell": {"a": 2.701, "b": 4.31, "c": 4.673}, "sites": [["Co", "1a", 0, 0, 0], ["Ir", "1b", 0, 0.5, 0.3283], ["Ir", "1c", 0.5, 0, 0.499], ["Ir", "1d", 0.5, 0.5, 0.8353]], "relaxed_in": "r²SCAN", "starting_structure": "a calculated one from the Alexandria database"}, "values": {"plasma_frequency_eV": 6.21, "rms_fermi_velocity_1e5_m_per_s": 5.13, "resistivity_times_mean_free_path_1e-16_ohm_m2": 7.04, "lowest_plasma_frequency_eV": 5.74, "highest_plasma_frequency_eV": 7.03, "resistivity_times_mean_free_path_along_best_axis_1e-16_ohm_m2": 5.94, "resistivity_times_mean_free_path_along_worst_axis_1e-16_ohm_m2": 8.82, "spin_polarisation_of_current_percent": -5}, "ground_state": {"method": "r²SCAN", "program": "dft", "energy_above_hull_meV_per_atom": 32, "magnetic_order": "ferromagnetic"}, "notes_on_the_results": {"notes": ["The plasma frequency is 7.03 eV along a, 5.78 along b and 5.74 along c, with a root mean square of 6.21.", "The resistivity times λ is 5.94 × 10⁻¹⁶ Ω m² along a, 6.93 along b and 8.82 along c, with a harmonic mean of 7.04.", "The mean plasma frequency is 4.28 eV for the majority spin and 4.50 eV for the minority spin, which add in squares. In these sums the two spins have 0.28 and 0.48 states per eV and atom, with root-mean-square velocities of 5.79 and 4.70 × 10⁵ m/s. With one relaxation time, the current's spin polarisation is 5%, in favour of the minority spin.", "The remaining notes are on the crystal's structure and ground state.", "Another structure of this formula, one built by analogy with a form of NiIr₃, in space group I4/mmm, lies 30 meV per atom below the crystal."]}, "run_times": {"this_property": ["r²SCAN single point with band energies, 3 runs (4 atoms, 4,056 k-points, spin-polarised): from 22 s (bands at 594 k-points) to 39 s (bands at 236 k-points) on 16 vCPUs, summing to 85 s.", "BoltzTraP2, band interpolation and Boltzmann transport, 2 runs (4 atoms, 15 bands): 28 s (236 irreducible k-points) and 28 s (594 irreducible k-points) on 4 vCPUs (AMD EPYC).", "Together these used 26 vCPU-minutes."]}}